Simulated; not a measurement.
{"formula": "SrZn4Si3", "space_group": "P4/mmm", "property": "Bader charges", "method": {"name": "r²SCAN, with Bader's analysis of the density", "program": "our DFT code", "known_error": "In our tests on over 100 crystals, our DFT code's and VASP's mean charges of an element differed by 0.01 e in the median, and by about 0.3 e at most, in perchlorates, where our DFT code's match a calculation with all the electrons."}, "notes": ["Sites are numbered by element in the order of the structure's list, and are given only where an element's atoms differ by 0.05 e or more.", "A Bader charge is not an oxidation state: in a salt it's usually smaller, and in an alloy it also counts how the atoms share the space.", "Our own script averages the atoms' charges, and gives any maximum of the density on a bond between two like atoms of a non-metal or metalloid to those atoms.", "Electrons between the atoms, as in an electride, count as an atom's unless the density has a maximum there."], "structure": {"cell": {"a": 4.333, "c": 7.701}, "sites": [["Sr", "1a", 0, 0, 0], ["Zn", "4i", 0, 0.5, 0.3231], ["Si", "1b", 0, 0, 0.5], ["Si", "2h", 0.5, 0.5, 0.1549]], "relaxed_in": "r²SCAN", "starting_structure": "a calculated one from the Alexandria database"}, "values": {"mean_charges_e": {"Sr": 1.37, "Zn": 0.16, "Si": -0.67}, "charges_of_unlike_sites_e": {"Si1": -0.62, "Si2": -0.7}, "mean_basin_volumes_Å3": {"Sr": 17.9, "Zn": 15.7, "Si": 21.3}}, "ground_state": {"method": "r²SCAN", "program": "our DFT code", "energy_above_hull_meV_per_atom": 61, "magnetic_order": "none"}, "run_times": {"this_property": ["Our DFT code, r²SCAN single point with Bader charges (8 atoms, 640 k-points): 20 s on 4 vCPUs (AMD EPYC)."]}}